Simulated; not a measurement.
{"formula": "MnVF5·2H2O", "space_group": "Imma", "property": "band gap", "method": {"name": "HSE06, without phonons or spin–orbit coupling", "program": "dft", "known_error": "In our tests on 44 magnetic insulators of 3d metals, HSE06 missed the measured gap, mostly an edge of absorption, by 0.7 eV on average, and was usually too wide."}, "notes": ["Excitations within a partly filled d shell can absorb light far below this gap.", "The remaining notes are on the crystal's structure and ground state.", "r²SCAN+U can choose the wrong magnetic order, or give one to a crystal that really has none."], "caution": "The crystal's structure or ground state is in some doubt; see the notes after the results.", "structure": {"cell": {"a": 7.666, "b": 10.916, "c": 6.574}, "sites": [["Mn", "4a", 0, 0, 0], ["V", "4c", 0.25, 0.25, 0.25], ["O", "8h", 0, 0.0695, 0.6946], ["H", "16j", 0.1011, 0.0917, 0.6135], ["F", "4e", 0, 0.25, 0.3292], ["F", "16j", 0.2103, 0.1248, 0.0497]], "relaxed_in": "r²SCAN+U (U = 1.7 eV on Mn and 1 eV on V)", "starting_structure": "a calculated one from the Materials Project"}, "values": {"band_gap_eV": 3.54, "gap_type": "indirect, but nearly direct", "least_direct_gap_eV": 3.55, "least_direct_gap_at": "Γ", "sizes_of_the_largest_moments_within_atomic_spheres_μB": {"Mn": 4.3, "V": 1.54}}, "ground_state": {"method": "r²SCAN+U", "program": "dft", "energy_above_hull_meV_per_atom": 0, "band_gap_eV": 1.81, "magnetic_order": "antiferromagnetic", "kind_of_order_is_decided_in_this_method": false}, "notes_on_the_results": {"notes": ["The remaining notes are on the crystal's structure and ground state.", "The magnetic order is undecided, since the lowest states are too close to rank with confidence.", "The gap depends on the order: in r²SCAN+U and on the same k-points, another state, with a net moment of 5.0 μB per formula unit, has a gap that is 0.05 eV narrower."]}, "run_times": {"this_property": ["HSE06 single point with band energies (26 atoms, 32 k-points, bands at 1 k-point, spin-polarised): 1.8 min on 16 vCPUs (AMD EPYC)."]}}